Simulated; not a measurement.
{"step": "Cu(hfac)2* → Cu(CF3C(O)CC(CF3)O)(hfac)* + H*", "abbreviations": {"hfac": "hexafluoroacetylacetonate, C5HO2F6"}, "face": "θ-CuAl₂(001)", "about": "Part of a network of reactions for the thermal atomic layer deposition of CuAl2 on itself. The slab was cut from the crystal at rev-vdW-DF2's lattice (a = 6.044, c = 4.870 Å), and is 7.1 Å thick, with its lowest 55% of atoms held and Al outermost. In rev-vdW-DF2 it had the lowest surface energy of 29 endings of 9 low-index faces that aren't polar, each in its smallest cell, at chemical potentials midway between those of the film's equilibria with its two neighbouring solids. In rev-vdW-DF2's tests of this slab with Cl, CO and an adatom, a finer k-mesh than the energies' moved an energy of adsorption by up to 0.07 eV (5.8%), a wider cell (where the site was the same) by 0.02 eV (1.8%), and more held layers by 0.10 eV (8.0%), where the percentages are of those energies' mean size. The film is taken to be this form of the crystal, though it may grow in another, or be amorphous.", "method": "Plane-wave PAW DFT in our DFT code. rev-vdW-DF2 made the structures and vibrations, from starts that learned potentials proposed, and r²SCAN+rVV10, optB88-vdW and RPBE are single points on those structures. optB88-vdW is close kin to rev-vdW-DF2, so their agreement shows little, and RPBE has no dispersion, so it binds large fragments too weakly. A star marks what is adsorbed. Each fragment is alone in its cell on a clean face, where a film that grows is crowded and rough. Energies are electronic, with no zero-point energy unless they say so. The slab is Al80Cu30, with its lowest 60 atoms held, in a cell of 1.83 nm² by 25 Å, with a dipole correction. Its k-mesh is 2×2 shifted for structures and 3×3 for energies, which are extrapolated from a Gaussian smearing of 0.2 eV. Each energy had a search for lower electronic states. rev-vdW-DF2's also tested for a magnet, and the other methods have spin only where it found one. Wavenumbers are with the slab held still, so by the reduced mass the stretch of a bond to one of its atoms is too low, by up to about half where that atom is much the lighter. Reactants and products are each at their lowest found, and apart, from runs that aren't among those timed here. For a metal complex that any cycle doses, a whole silane, H2, O2, O3 and N2O, that is only among the forms in which it lands from the gas. Free molecules and solids were relaxed in rev-vdW-DF2 too, in cells and meshes of their own, and each method has one cutoff for them and the slab. Atoms count as bonded within 1.22 times the sum of their covalent radii plus 0.1 Å, and hollows of different stacking aren't told apart.", "search": "The learned potential PET-MAD began 18 scans and 40 guesses with the bonds half made, and refined the lowest, which it also tried at 24 other places. Another learned potential climbed from 32 copies of the lowest tops. DFT tried 3 of the lowest paths, and a lower one may exist. Moves between sites and conformers are taken to be faster than the step. One calculator jumped between all these structures, which is the likely cause of any warning on its trajectory's energy.", "known_errors": ["Against 15 barriers of small molecules on Ru, Rh, Ir and NiAl, derived from measurements (three are those of functionals that match molecular beams, one of them RPBE), the mean absolute error was 0.41 eV (46% of the mean size) in rev-vdW-DF2, 0.50 (55%) in r²SCAN+rVV10, 0.35 (39%) in optB88-vdW and 0.16 (18%) in RPBE. On average rev-vdW-DF2 put the 7 from the gas 0.56 eV (77%) too low, the 5 splittings on the surface 0.29 eV (31%) too low and the 3 recombinations 0.28 eV (22%) too high. In rev-vdW-DF2, 29 differences between them of over 0.2 eV (0.87 on average) were 58% off, and 86% had the right sign. So rev-vdW-DF2 missed our pass mark (0.2 eV and 25%, with differences under 50% off and 85% right in sign). RPBE met it. Trends between faces are barely tested. No measured case had a halogen, a precursor or a large ligand, or was on Mo or a silicide.", "In all 26 whole reactions that were checked against tabulated enthalpies (of metal halides, carbonyls and RuO₄), all four methods put the way from the gaseous precursor to the film too far uphill, by a mean 1.6 to 1.9 eV a molecule (47% to 57% of the mean size). Their spread doesn't show this error, and how it's shared among the steps is unknown.", "A random 162 steps were searched again on PET-MAD alone, about three times as hard and from another seed. In rev-vdW-DF2 its top was over 0.1 eV lower (about 14% of a typical barrier) in 24, and that much higher in 11. Only 10 of the lower ones were converged saddles that lead to the products, and those were at most 0.5 eV lower.", "As a test of the program alone, VASP made r²SCAN+rVV10 single points on the same structures for 1099 steps of smaller fragments without spin. Its barriers differed from our DFT code's by a mean 0.004 eV (0.6% of their mean size), and by at most 0.03."], "outcome": "The top is a saddle that was converged on DFT's forces, with a negative curvature along its mode. DFT relaxations from its two sides gave the structures before and after it. Those could stop at 0.05 eV/Å, so either may be a shelf and no true minimum.", "top_above_the_reactants_eV": {"rev-vdW-DF2": 2.24, "r²SCAN+rVV10": 2.59, "optB88-vdW": 2.13, "RPBE": 2.33, "range": "0.46 eV, 20% of their mean size (0.46 eV without RPBE)"}, "top_above_the_free_molecule_eV": {"rev-vdW-DF2": -3.92, "r²SCAN+rVV10": -3.91, "optB88-vdW": -4.46, "RPBE": -0.94, "range": "3.52 eV, 106% of their mean size (0.55 eV without RPBE)", "signs": "agree"}, "reaction_energy_eV": {"rev-vdW-DF2": 0.68, "r²SCAN+rVV10": 0.89, "optB88-vdW": 0.61, "RPBE": 0.88, "range": "0.28 eV, 37% of their mean size (0.28 eV without RPBE)", "signs": "agree"}, "rates": {"about": "By transition-state theory, at kT/h over the highest in free energy of the top and the two sides, with no tunnelling, diffusion or count of equivalent paths. Where two fragments meet, a constant is per site, and is to be multiplied by both coverages. The adsorbate's atoms vibrate harmonically on a rigid slab, with imaginary modes and those under 50 cm⁻¹ raised to that, which understates the entropy of what is loosely bound.", "°C": [200, 300, 400], "forward": {"rev-vdW-DF2_zero_point_change_to_the_top_eV": -0.23, "rev-vdW-DF2_prefactor_over_the_top_at_300_°C_per_s": "5.8e+12", "log10_rate_constant_per_s": {"rev-vdW-DF2": [-8.8, -4.9, -2.2], "r²SCAN+rVV10": [-12.5, -8.1, -4.9], "optB88-vdW": [-7.6, -4.0, -1.4], "RPBE": [-9.8, -5.7, -2.9], "range": [4.9, 4.1, 3.5], "range_without_RPBE": [4.9, 4.1, 3.5]}}, "backward": {"rev-vdW-DF2_zero_point_change_to_the_top_eV": -0.06, "rev-vdW-DF2_prefactor_over_the_top_at_300_°C_per_s": "1.9e+13", "log10_rate_constant_per_s": {"rev-vdW-DF2": [-2.8, 0.1, 2.1], "r²SCAN+rVV10": [-4.3, -1.2, 1.0], "optB88-vdW": [-2.3, 0.5, 2.4], "RPBE": [-1.6, 1.0, 2.9], "range": [2.7, 2.2, 1.9], "range_without_RPBE": [2.0, 1.7, 1.4]}}, "from_the_gas": {"about": "Of an ideal gas that is trapped at every collision, and then either leaves or takes this step, on 15 sites a nm².", "collisions_per_site_and_s_at_10_Pa": [3700.0, 3400.0, 3100.0], "log10_chance_per_collision": {"rev-vdW-DF2": [0.0, 0.0, 0.0], "r²SCAN+rVV10": [0.0, 0.0, 0.0], "optB88-vdW": [0.0, 0.0, 0.0], "RPBE": [0.0, 0.0, 0.0], "range": [0.0, 0.0, 0.0], "range_without_RPBE": [0.0, 0.0, 0.0]}}}, "in_rev-vdW-DF2": {"apart": {"Cu(hfac)2*": "Cu to 4 Al and 1 Cu; O to 1 Al (×3); C to 1 Al (×2); F to 1 Al; O to 2 Al", "Cu(CF3C(O)CC(CF3)O)(hfac)*": "Cu to 3 Al and 1 Cu; O to 1 Al (×2); C to 1 Al (×2); O to 2 Al (×2)", "H*": "H to 1 Al"}, "along_the_path": {"before": {"eV_against_the_top_on_the_structures_mesh": -2.1, "parting_C4–H5_Å": 1.1, "bonded": "Cu to 3 Al; C to 1 Al (×3); O to 2 Al (×2); O to 1 Al"}, "top": {"eV_against_the_top_on_the_structures_mesh": 0.0, "parting_C4–H5_Å": 1.8, "bonded": "Cu to 3 Al; C to 1 Al (×3); H to 1 Al; O to 2 Al (×2); O to 1 Al"}, "after": {"eV_against_the_top_on_the_structures_mesh": -1.21, "parting_C4–H5_Å": 3.22, "bonded": "Cu to 3 Al; C to 1 Al (×3); H to 2 Al; O to 2 Al (×2); O to 1 Al"}}, "at_the_top": {"bonds_to_the_slab_Å": {"Cu1–Al(s)": [2.39, 2.42, 2.78], "C4–Al(s)": [2.06], "H5–Al(s)": [1.91], "C6–Al(s)": [2.05], "O7–Al(s)": [1.86, 1.94], "O16–Al(s)": [1.84], "C20–Al(s)": [2.07], "O21–Al(s)": [1.87, 1.99]}, "own_bonds_Å": {"Cu1–O2": 1.93, "O2–C3": 1.29, "C3–C4": 1.41, "C4–C6": 1.5, "C6–O7": 1.52, "C6–C8": 1.52, "C8–F9": 1.36, "C8–F10": 1.38, "C8–F11": 1.35, "C3–C12": 1.54, "C12–F13": 1.35, "C12–F14": 1.38, "C12–F15": 1.34, "Cu1–O16": 2.17, "O16–C17": 1.35, "C17–C18": 1.34, "C18–C20": 1.49, "C20–O21": 1.48, "C20–C22": 1.52, "C22–F23": 1.38, "C22–F24": 1.35, "C22–F25": 1.35, "C17–C26": 1.51, "C26–F27": 1.37, "C26–F28": 1.36, "C26–F29": 1.35}, "bader_charge_e": -6.15, "bader_charges_e": {"Cu1": -0.28, "O2": -1.1, "C3": 0.77, "C4": -0.59, "C6": -0.16, "O7": -1.39, "C8": 1.7, "F9": -0.64, "F10": -0.65, "F11": -0.62, "C12": 1.71, "F13": -0.65, "F14": -0.65, "F15": -0.62, "O16": -1.33, "C17": 0.57, "C18": -0.03, "C20": -0.09, "O21": -1.4, "C22": 1.69, "F23": -0.68, "F24": -0.62, "F25": -0.63, "C26": 1.73, "F27": -0.64, "F28": -0.62, "F29": -0.63}, "work_function_eV": {"clean": 4.06, "with_it": 4.92}, "largest_move_of_a_slab_atom_Å": 0.8, "wavenumbers_cm-1": "1317i 32 38 40 43 47 51 54 63 65 71 76 89 96 108 116 126 140 148 159 170 184 184 213 228 236 241 268 286 289 303 307 331 354 366 380 425 448 453 461 483 487 496 503 513 514 547 560 570 590 610 624 658 665 683 687 711 731 740 752 777 804 829 839 887 931 946 994 999 1011 1028 1050 1058 1093 1099 1101 1128 1132 1145 1185 1198 1264 1281 1319 1403 1652 3108", "structure_Å": "Cu1 0.00 0.00 1.96; O2 -1.10 1.00 3.19; C3 -1.75 2.06 2.86; C4 -2.86 2.16 2.01; H5 -3.62 3.76 1.74; C6 -3.81 1.01 1.81; O7 -3.13 -0.23 1.24; C8 -4.49 0.56 3.09; F9 -5.30 1.54 3.56; F10 -5.28 -0.54 2.85; F11 -3.66 0.20 4.10; C12 -1.09 3.33 3.45; F13 -1.80 4.46 3.27; F14 0.15 3.54 2.88; F15 -0.89 3.17 4.77; O16 1.02 -1.91 2.06; C17 1.47 -2.82 2.96; C18 1.17 -4.13 2.95; H19 1.64 -4.77 3.70; C20 0.24 -4.81 2.01; O21 -0.71 -3.88 1.37; C22 -0.54 -5.82 2.83; F23 -1.56 -6.40 2.10; F24 -1.14 -5.30 3.92; F25 0.27 -6.82 3.25; C26 2.43 -2.21 3.95; F27 3.54 -1.72 3.31; F28 1.86 -1.16 4.59; F29 2.86 -3.09 4.88; Al(s) 0.19 -2.34 0.47; Al(s) -1.63 0.05 0.17; Al(s) 1.16 0.59 -0.05; Al(s) -2.49 3.24 0.29; Al(s) -5.13 1.35 0.28; Al(s) -4.01 -1.67 0.28; Al(s) 1.30 -5.42 0.34; Al(s) -1.99 -4.24 0.05"}}, "notes": ["Whatever has over nine atoms other than H is in a wider cell than the rest. Each energy is taken against its own cell's clean slab."], "doubts": ["Some of these results are doubtful; see the notes after them."], "notes_on_the_results": {"doubts": ["The top moves an atom of the slab by 0.8 Å, so it doesn't simply lie on the face as that was cut.", "On PET-MAD the molecule broke as it landed in 41 of 112 tries, so it probably also has a faster way to split than this one."]}, "run_times": ["a search for a fragment's poses with the learned potential PET-MAD (139 atoms): 3,090 s on 16 vCPUs (AMD EPYC).", "a search for a step's saddles with the learned potential PET-MAD (139 atoms): 3,130 s on 16 vCPUs (AMD EPYC).", "rev-vdW-DF2 search for a saddle and its ends in our DFT code, with the learned potential PET-MAD choosing the steps, 2 runs (139 atoms): 942 to 1,387 s each on 16 vCPUs (AMD EPYC).", "rev-vdW-DF2 relaxation of a slab in our DFT code (110 atoms): 31 s on 16 vCPUs (AMD EPYC).", "rev-vdW-DF2 single point on a slab in our DFT code, with a search for lower electronic states, 3 runs (110 to 139 atoms): 31 to 484 s each on 16 vCPUs (AMD EPYC).", "r²SCAN+rVV10 single point on a slab in our DFT code, with a search for lower electronic states, 2 runs (110 to 139 atoms): 165 to 343 s each on 16 vCPUs (AMD EPYC).", "optB88-vdW single point on a slab in our DFT code, with a search for lower electronic states, 2 runs (110 to 139 atoms): 66 to 146 s each on 16 vCPUs (AMD EPYC).", "RPBE single point on a slab in our DFT code, with a search for lower electronic states, 2 runs (110 to 139 atoms): 41 to 115 s each on 16 vCPUs (AMD EPYC).", "searches for saddles and their ends with a learned potential, and not DFT (139 atoms): 40 s on one shared H100.", "rev-vdW-DF2 force constants of an adsorbate by finite differences in our DFT code, 5 runs (139 atoms): 975 to 1,456 s each on 16 vCPUs (AMD EPYC)."]}